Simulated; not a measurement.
{"formula": "IrInSn2", "space_group": "Cmcm", "property": "plasma frequency and Fermi velocity", "method": {"name": "r²SCAN", "program": "The DFT code and BoltzTraP2 26.3.1", "known_error": "In our tests on 28 metals, its plasma frequencies missed the measured ones by 13% in the median and were mostly too high, most of all in the magnets Fe and FeSn, at 1.7 and 2.6 times the measured."}, "notes": ["BoltzTraP2 interpolated the bands from 535 irreducible k-points. The sums over the Fermi surface are at 300 K, without spin–orbit coupling. The plasma frequency is Drude's, unscreened. All electrons are taken to have one mean free path λ, which isn't calculated. Correlations that make electrons heavier are left out.", "The remaining notes are on the crystal's structure and ground state.", "r²SCAN puts grey tin, the reference for Sn, about 0.1 eV per atom too far below white tin, the metal (against the real difference in Mehl et al., arXiv:2010.07168). So a metal's formation energy can be about 0.1 eV too high for each Sn atom, as our fit to measured intermetallics also finds, with a wide scatter. That changes its energy above the hull only where elemental Sn is a competing phase."], "structure": {"cell": {"a": 4.207, "b": 9.622, "c": 8.501}, "sites": [["Ir", "4c", 0, 0.2153, 0.25], ["In", "4c", 0, 0.9261, 0.25], ["Sn", "8f", 0, 0.357, 0.5496]], "relaxed_in": "r²SCAN", "starting_structure": "a calculated one from the Alexandria database"}, "values": {"plasma_frequency_eV": 3.23, "rms_fermi_velocity_1e5_m_per_s": 5.16, "resistivity_times_mean_free_path_1e-16_ohm_m2": 29.1, "lowest_plasma_frequency_eV": 2.47, "highest_plasma_frequency_eV": 3.88, "resistivity_times_mean_free_path_along_best_axis_1e-16_ohm_m2": 23.7, "resistivity_times_mean_free_path_along_worst_axis_1e-16_ohm_m2": 34.8}, "ground_state": {"method": "r²SCAN", "program": "dft", "energy_above_hull_meV_per_atom": 129, "magnetic_order": "none"}, "notes_on_the_results": {"notes": ["The plasma frequency is 3.88 eV along a, 3.17 along c and 2.47 along b, with a root mean square of 3.23. On their own k-mesh, these sums have 0.32 states per eV and atom at the Fermi level.", "The resistivity times λ is 23.7 × 10⁻¹⁶ Ω m² along a, 31.1 along c and 34.8 along b, with a harmonic mean of 29.1."]}, "run_times": {"this_property": ["r²SCAN single point with band energies (8 atoms, 240 k-points, bands at 90 k-points): 17 s on 4 vCPUs (AMD EPYC).", "r²SCAN single point with band energies, 4 runs (8 atoms, 240 k-points): from 9 s (bands at 220 k-points) to 16 s (bands at 535 k-points) on 16 vCPUs (AMD EPYC), summing to 56 s.", "BoltzTraP2, band interpolation and Boltzmann transport, 3 runs (8 atoms, 5 bands): from 7 s (90 irreducible k-points) to 8 s (535 irreducible k-points) on 4 vCPUs (AMD EPYC), summing to 22 s.", "Together these used 18 vCPU-minutes."]}}